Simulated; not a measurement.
{"formula": "Na2ScPuSe4", "space_group": "P2/m", "property": "band gap", "method": {"name": "HSE06, without phonons or spin–orbit coupling", "program": "dft", "known_error": "We have no test on such magnets, and in our tests on four magnetic dioxides of actinides HSE06 missed the measured gap by 0.3 eV on average."}, "notes": ["Spin–orbit coupling, which is left out, splits a partly filled f shell, and may change this gap markedly.", "Coordinates of k are in the reciprocal axes of the conventional cell.", "The remaining notes are on the crystal's structure and ground state.", "A partly filled 5f shell has several states in r²SCAN, and a calculation can end in one that is up to 0.1 eV per atom above the lowest, with another gap and another ranking of the magnetic orders.", "r²SCAN puts the filled 5f levels of plutonium too high and the empty ones too low, so the real gap may be much wider than r²SCAN's.", "r²SCAN+rVV10 can choose the wrong magnetic order, or give one to a crystal that really has none."], "caution": "Some of these results are doubtful; see the notes after them.", "structure": {"cell": {"a": 7.046, "b": 4.082, "c": 7.22, "beta": 108.97}, "sites": [["Na", "1a", 0, 0, 0], ["Na", "1e", 0.5, 0.5, 0], ["Sc", "1f", 0, 0.5, 0.5], ["Pu", "1g", 0.5, 0, 0.5], ["Se", "2m", 0.2276, 0, 0.7244], ["Se", "2n", 0.2395, 0.5, 0.2676]], "relaxed_in": "r²SCAN+rVV10", "starting_structure": "a calculated one from the Alexandria database"}, "values": {"band_gap_eV": 1.57, "gap_type": "direct", "valence_top_at": "Γ", "conduction_bottom_at": "Γ", "least_direct_gap_eV": 1.57, "band_gap_with_spin_orbit_eV": null}, "ground_state": {"method": "r²SCAN+rVV10", "program": "dft", "energy_above_hull_meV_per_atom": 19, "band_gap_eV": 0.5, "band_gap_with_spin_orbit_eV": 0.57, "magnetic_order": "ferromagnetic", "kind_of_order_is_decided_in_this_method": false}, "notes_on_the_results": {"notes": ["Both edges belong to the majority spin.", "The conduction bands are as low at the zone-boundary point k = (0.5, 0.5, −0.5), to within 0.01 eV.", "HSE06's state is the lower of two that were found with the d or f orbitals filled differently, by 1 meV per atom.", "HSE06 with spin–orbit coupling isn't set up here for magnets. The change that the coupling makes in r²SCAN+rVV10 would leave a gap of 1.64 eV, but what it does to this partly filled shell there needn't hold in HSE06.", "The remaining notes are on the crystal's structure and ground state.", "The ground state's moments on plutonium are the spins alone, without the orbital moments that spin–orbit coupling brings. The real moments on plutonium, and their order, may be quite different, or they may vanish.", "The magnetic order is undecided, since the lowest states are too close to rank with confidence.", "The gap depends on the order: in r²SCAN+rVV10 and on the same k-points, another state, with opposed spins and no net moment, has a gap that is 0.37 eV wider."]}, "run_times": {"this_property": ["HSE06 single point with band energies, 2 runs (8 atoms, 45 k-points, bands at 8 k-points, spin-polarised): 2.3 to 6.8 min each on 16 vCPUs.", "PBEsol+U single point, 3 runs (8 atoms, 12 k-points, spin-polarised): 11 to 52 s each on 4 vCPUs (Intel Xeon), summing to 88 s.", "PBEsol+U search for the lowest filling of the orbitals (8 atoms, 12 k-points, spin-polarised, light settings): 53 s on 4 vCPUs (Intel Xeon).", "Together these used 2.6 vCPU-hours."]}}